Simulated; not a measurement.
{"formula": "Ti2ZnAl", "space_group": "P4/mmm", "property": "orbital make-up of the electronic states", "method": {"name": "r²SCAN, with Löwdin's projections of the states", "program": "our DFT code", "known_error": "In our tests on 61 crystals, our DFT code and VASP agreed within 0.05 eV on a centre and 1 point on a share nine times in ten, but another choice of orbitals often changes a share by 10 to 60% of itself, and typically moves a centre by 0.1 eV, or by 0.3 for an early metal's d and 0.7 for a metal's p."}, "notes": ["Our DFT code projects the states on free atoms' orbitals, made orthogonal by Löwdin's method, and our own script averages over energy, so counts and shares are approximate.", "A shell's centre is the mean energy of the middle 80% of its filled states, over all its element's atoms, and its marks are the means around their 10% and 90% points. Its count includes its share of the bonds, so a formally empty shell has one too.", "In our tests against measurement (in arXiv:1505.05245 and arXiv:2007.11150), r²SCAN put the d states of Zn and Cd 1.6 to 3.2 eV too high.", "Energies are from the Fermi level, and states are counted down to −17 eV. A shell may have gaps between its marks, so its centre is a mean and needn't be a level. Weight in a distant band can pull a mark far out, and the centre too.", "Densities of states are of both spins, and are converged to about 5%, except beside narrow peaks and in dips. Those at the Fermi level are averaged over about 0.1 eV, so beside a steep edge they take in its tail.", "The rest of the states lies in shells that aren't named, such as most elements' outer s, or in no orbital, as between the atoms. Most metals' empty p shells aren't projected on, so their neighbours' counts and shares take in part of that weight.", "The remaining notes are on the crystal's structure and ground state.", "A non-collinear magnetic order, of which none was calculated, may be lower.", "r²SCAN can give a metal moments that are too large, or that the real one lacks, and can choose the wrong order."], "caution": "The crystal's structure or ground state is in some doubt; see the notes after the results.", "structure": {"cell": {"a": 2.804, "c": 8.048}, "sites": [["Ti", "2g", 0, 0, 0.2429], ["Zn", "1c", 0.5, 0.5, 0], ["Al", "1d", 0.5, 0.5, 0.5]], "relaxed_in": "r²SCAN", "starting_structure": "a calculated one from the Open Quantum Materials Database"}, "values": {"filled_shells": {"Ti 3d": {"electrons_per_atom": 3.1, "centre_eV": -1.63, "lower_mark_eV": -4.1, "upper_mark_eV": -0.4}, "Zn 3d": {"electrons_per_atom": 9.9, "centre_eV": -7.32, "lower_mark_eV": -7.6, "upper_mark_eV": -7.0}, "Al 3p": {"electrons_per_atom": 2.5, "centre_eV": -3.15, "lower_mark_eV": -6.7, "upper_mark_eV": -1.1}}, "states_at_the_fermi_level_per_eV_per_atom": 0.45, "mean_states_per_eV_per_atom_in_ranges_from_the_fermi_level": {"−1.5 to 0 eV": 0.68, "−0.3 to 0 eV": 0.5, "0 to 0.3 eV": 0.49, "0 to 1.5 eV": 0.79}, "shares_at_the_fermi_level_percent": {"Ti 3d": 78, "Al 3p": 7, "Zn 3d": 1, "the rest": 13}, "states_at_the_fermi_level_per_eV_per_atom_of_its_element": {"Ti 3d": 0.71, "Zn 3d": 0.014, "Al 3p": 0.13}}, "ground_state": {"method": "r²SCAN", "program": "our DFT code", "energy_above_hull_meV_per_atom": 1, "magnetic_order": "ferromagnetic", "kind_of_order_is_decided_in_this_method": false}, "notes_on_the_results": {"notes": ["Within 1.5 eV of the Fermi level the density of states, per eV and atom and averaged over about 0.1 eV, is highest (1.08) at +0.80 eV. Within 1.5 eV of the Fermi level it is lowest (0.45) at the Fermi level.", "The remaining notes are on the crystal's structure and ground state.", "The magnetic order is undecided, since the lowest states are too close to rank with confidence."]}, "run_times": {"this_property": ["Our DFT code, r²SCAN single point with density of states (4 atoms, 845 k-points, 4,232-point k-mesh for the density of states, spin-polarised): 54 s on 4 vCPUs (AMD EPYC)."]}}